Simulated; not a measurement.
{"formula": "TiFeNiSn", "space_group": "F-43m", "property": "optical response and colour of a metal", "method": {"name": "r²SCAN", "program": "dft", "known_error": "In our tests on 21 metals, its reflectance near 633 nm missed the measured one by 4 percentage points in the median, but by 19 to 28 in copper, TiN and AuAl₂, and in an earlier test by 38 in VN."}, "notes": ["The spectrum is that of independent particles, without local fields or spin–orbit coupling. The free electrons' damping isn't calculated, but taken as 0.1 eV. The transitions between bands are smeared by 0.1 eV, and their lifetimes, which would smooth peaks and dips, are left out.", "A reflectance is a flat surface's at normal incidence, and the colour is that of its mirror reflection in daylight. They and ε are means over polarisations. The film is free-standing and has that mean ε, and the sunlight is AM1.5G. The sphere is far smaller than the wavelength, and a value for a range is a mean over photon energy.", "These are the figures of the magnetic order that is given, and can change much with that order. The plasma energy and colour can be far off if the moments are false. Its magnetic order, with its orbitals, has less symmetry than the structure, and so adds to any difference between polarisations. Domains, or warmth, would average that part out.", "The lowest plasmon is taken as the first energy at which ε₁ rises through zero with an ε₂ under 2, or under 5 if that zero is sharp. The strongest peak of energy loss can lie far higher. Over 8 eV ε₁ often grazes zero, so the plasmon can be many eV wide, and another zero could have counted. Its energy hasn't been tested against measurement.", "The remaining notes are on the crystal's structure and ground state.", "r²SCAN puts the magnetic metals Cr, Fe and Co too low in energy beside many of their compounds, so one that has been made can seem unstable, most of all where that element is among its competing phases.", "r²SCAN can give a metal moments that are too large, or that the real one lacks, and can choose the wrong order."], "caution": "The crystal's structure or ground state is in some doubt; see the notes after the results.", "structure": {"cell": {"a": 6.104}, "sites": [["Ti", "4a", 0, 0, 0], ["Fe", "4c", 0.25, 0.25, 0.25], ["Ni", "4d", 0.75, 0.75, 0.75], ["Sn", "4b", 0.5, 0.5, 0.5]], "relaxed_in": "r²SCAN", "starting_structure": "a calculated one from the Open Quantum Materials Database"}, "values": {"unscreened_plasma_energy_of_free_electrons_eV": 3.25, "lowest_plasmon_eV": 15.54, "interband_onset_eV": null, "reflectance_percent": {"450 nm": 50, "550 nm": 48, "633 nm": 48, "650 nm": 47}, "permittivity_at_633_nm": {"ε1": 10, "ε2": 19}, "interband_ε2": {"0.5 eV": 47, "0.75 eV": 37, "1 eV": 23, "1.25 eV": 19, "1.5 eV": 18, "2 eV": 19, "3 eV": 17, "5 eV": 9.5}, "colour_CIELAB": {"L*": 75, "a*": 0, "b*": -2, "C*": 2}, "sunlight_absorbed_by_an_opaque_piece_percent": 49, "daylight_through_a_10_nm_film_percent": 23, "width_of_hyperbolic_range_eV": null, "absorption_of_a_small_sphere_in_water_um2_per_um3": {"400 to 700 nm": 11, "700 to 1350 nm": 5.7}, "mean_interband_ε2_from_800_to_2500_nm": 27}, "ground_state": {"method": "r²SCAN", "program": "dft", "energy_above_hull_meV_per_atom": 150, "magnetic_order": "antiferromagnetic"}, "notes_on_the_results": {"notes": ["The free electrons' plasma energy is 3.25 eV (3.4 along c, 3.2 at 28° from b and 3.2 at 28° from a). The mean ε₁ first rises through zero at 1.00 eV, but with an ε₂ of 25 that is too damped to count as a plasmon. The lowest zero that is sharp, or has little loss, is the plasmon at 15.54 eV.", "Up to 8 eV, the mean ε₂ of the transitions between bands has local peaks of 52 at 0.4 eV and 8.6 at 7.2 eV. It is already over 1 at 0.3 eV, the lowest energy that is looked at, so no onset is given. A clear window, in which it stays under 1 just above the plasmon, is looked for only where the plasmon lies under 5 eV.", "The absorption of a small sphere of it in water has no strong, clear peak between 0.5 and 5 eV, but rises to 56 μm² per μm³ by 5 eV. The sphere's plasmon needs ε₁ near −3.5 and a small ε₂.", "From 6.01 eV to 6.28 eV, ε₁ is negative for one polarisation and positive for another, and that is the widest of several such stretches. But to count as hyperbolic it has to be larger in size than ε₂ in both, and no such range is 0.05 eV wide. Within that stretch it comes nearest at 6.19 eV, where ε is −0.61 + 7.6i along a and 0.59 + 7.5i along c.", "The order of its spins splits polarisations that the structure makes alike, so its contrast between polarisations and any hyperbolic range may owe something to that order, and aren't given as values.", "The remaining notes are on the crystal's structure and ground state.", "In its magnetic order, a distortion strains the crystal by up to 0.3%, which is averaged out in the structure that is given."]}, "run_times": {"this_property": ["r²SCAN single point with independent-particle optics (8 atoms, 2,048 k-points, 128 bands, k·p interpolation between the k-points, spin-polarised): 2.7 min on 16 vCPUs (Intel Xeon)."]}}